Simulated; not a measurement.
{"formula": "NaAgRuF6", "space_group": "P-31c", "property": "orbital make-up of the electronic states", "method": {"name": "r²SCAN, with Löwdin's projections of the states", "program": "our DFT code", "known_error": "In our tests on 61 crystals, our DFT code and VASP agreed within 0.05 eV on a centre and 1 point on a share nine times in ten, but another choice of orbitals often changes a share by 10 to 60% of itself, and typically moves a centre by 0.1 eV, or by 0.3 for an early metal's d and 0.7 for a metal's p."}, "notes": ["Our DFT code projects the states on free atoms' orbitals, made orthogonal by Löwdin's method, and our own script averages over energy, so counts and shares are approximate.", "A shell's centre is the mean energy of the middle 80% of its filled states, over all its element's atoms, and its marks are the means around their 10% and 90% points. Its count includes its share of the bonds, so a formally empty shell has one too.", "What a shell has below the lowest energy that is counted, as in the 2s bands of N, O and F, is left out, so its count can be short.", "Energies are from the valence-band top, and states are counted down to −12 eV. A shell may have gaps between its marks, so its centre is a mean and needn't be a level. Weight in a distant band can pull a mark far out, and the centre too.", "The shares of the highest filled and the lowest empty state are means over any states that are degenerate with them. Those within 0.3 eV can differ, since a flatter band nearby can outweigh that state.", "The rest of the states lies in shells that aren't named, such as most elements' outer s, or in no orbital, as between the atoms. Most metals' empty p shells aren't projected on, so their neighbours' counts and shares take in part of that weight.", "The remaining notes are on the crystal's structure and ground state.", "r²SCAN can choose the wrong magnetic order, or give one to a crystal that really has none."], "caution": "The crystal's structure or ground state is in some doubt; see the notes after the results.", "structure": {"cell": {"a": 5.648, "c": 9.503}, "sites": [["Na", "2c", "1/3", "2/3", 0.25], ["Ag", "2b", 0, 0, 0], ["Ru", "2d", "2/3", "1/3", 0.25], ["F", "12i", 0.0473, 0.3865, 0.6358]], "relaxed_in": "r²SCAN", "starting_structure": "a calculated one from the Alexandria database"}, "values": {"filled_shells": {"Ag 4d": {"electrons_per_atom": 9.9, "centre_eV": -1.65, "lower_mark_eV": -2.9, "upper_mark_eV": -1.1}, "Ru 4d": {"electrons_per_atom": 5.6, "centre_eV": -4.21, "lower_mark_eV": -7.4, "upper_mark_eV": -0.4}, "F 2p": {"electrons_per_atom": 5.6, "centre_eV": -5.14, "lower_mark_eV": -7.0, "upper_mark_eV": -3.5}}, "shares_within_0.3_eV_of_the_valence_band_top_percent": {"Ru 4d": 65, "F 2p": 26, "Ag 4d": 7, "the rest": 3}, "shares_within_0.3_eV_of_the_conduction_band_bottom_percent": {"Ru 4d": 74, "F 2p": 22, "Ag 4d": 1, "the rest": 2}, "shares_of_the_highest_filled_state_percent": {"Ru 4d": 55, "F 2p": 28, "Ag 4d": 15, "the rest": 2}, "shares_of_the_lowest_empty_state_percent": {"Ru 4d": 76, "F 2p": 21, "the rest": 3}, "other_spins_edge_below_the_valence_band_top_eV": 0.51, "other_spins_edge_above_the_conduction_band_bottom_eV": 1.61, "top_and_bottom_have_opposite_spins": false}, "ground_state": {"method": "r²SCAN", "program": "our DFT code", "energy_above_hull_meV_per_atom": 16, "magnetic_order": "ferromagnetic", "kind_of_order_is_decided_in_this_method": false}, "notes_on_the_results": {"notes": ["The remaining notes are on the crystal's structure and ground state.", "The magnetic order is undecided, since the lowest states are too close to rank with confidence.", "The gap depends on the order: in r²SCAN and on the same k-points, another state, with opposed spins and no net moment, has a gap that is 0.11 eV wider.", "A distortion to a lower symmetry strains the crystal by up to 0.9% and shifts atoms by up to 0.05 Å, which is averaged out in the structure that is given.", "Without a U, the gap in r²SCAN of a compound with moments on an open d shell can be several times too narrow.", "The ground state leaves out spin–orbit coupling, which is strong on Ru, and can change or remove the moments, and with them the order and any gap."]}, "run_times": {"this_property": ["Our DFT code, r²SCAN single point with density of states (18 atoms, 108 k-points, 864-point k-mesh for the density of states, spin-polarised): 1.8 min on 16 vCPUs (Intel Xeon)."]}}